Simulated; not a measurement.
{"material": "A free film of monoclinic (P2₁/c) ZrO2 with (001) faces, 8 layers of cations thick, at its crystal's own lattice, bare", "series": ["A free film of monoclinic (P2₁/c) ZrO2 with (001) faces, at its crystal's own lattice, bare. What changes is the thickness.", "A free film of a compound in the phase monoclinic (P2₁/c) with (001) faces, 8 layers of cations thick, at its crystal's own lattice, bare. What changes is the compound.", "A free film of monoclinic (P2₁/c) ZrO2 with (001) faces, 8 layers of cations thick, bare. What changes is the strain.", "A free film of monoclinic (P2₁/c) ZrO2 with (001) faces, 8 layers of cations thick, at its crystal's own lattice, with both faces ended alike. What changes is the ending.", "A free film of ZrO2 with faces that come from the fluorite cube's {100}, 8 layers of cations thick, at its crystal's own lattice, bare. What changes is the phase and its face."], "method": "Plane-wave PAW DFT in VASP 6.6.1, with static nuclei and a 600 eV cutoff, on a neutral periodic film of Zr16O32 with 14 Å of vacuum and a dipole correction. It was cut from the crystal's r²SCAN+rVV10 structure (indexed on a cell of 5.130, 5.234 and 5.291 Å at 90.0°, 99.1° and 90.0°), with a face of 5.130 × 5.234 Å at 90.0°. Energies are on a 2×2 k-mesh that is shifted off Γ. Levels are on a 2×2 one with Γ, which can miss a band's edge, and so are HSE06's energies, as differences from r²SCAN+rVV10's. One-shot HSE06 is HSE06's energy and levels on r²SCAN+rVV10's orbitals, without self-consistency. There is no vibrational energy, substrate or electrode. The learned potential PET-MAD, with an electrostatic term of ours, relaxed 162 arrangements of a face on 1 cut between the layers of cations, with the inside held, and then 10 whole films. It also relaxed 3 starts made from the forms that like films take at another thickness or strain, in a smaller cell or in a like compound. With steps from PET-MAD, r²SCAN+rVV10 relaxed 1 structure. No larger cell was searched, and no other phase unless this film or a like one fell into it. Every atom was free, with no symmetry. The other functionals' values are single points on that structure and on its crystal's. By our own marks, a film keeps its phase if at most a twentieth of its middle layers' bonds break, as few are new, and as vectors they lie within 0.42 Å of the crystal's on average. A bond that moves by over 1.2 Å counts as broken.", "known_errors": ["r²SCAN+rVV10's bare surface energies, as means over Wulff shapes, against 17 measured on oxides, nearly all by calorimetry on powders: 28% off on average (our mark is 25%), and 7 are too large in size; the changes between them are 79% off (mark 50%), and 37 of 49 go the right way. This missed our marks. The measurements disagree too: monoclinic ZrO2 has 3.45 J/m² by its heat of solution (Radha et al., 2009), and 1.93 by that of adsorbing water (Drazin and Castro, 2015).", "r²SCAN+rVV10's shifts of the outer atoms, against 18 from diffraction on TiO2, Al2O3, MgO and ZnO: 64% off on average (our mark is 40%), and 12 are too large in size; 16 of 18 have the right sign. This missed our marks.", "The crystals' ionisation energies in HSE06, one-shot or self-consistent, against 9 from photoemission on oxides and GaN: 7% off on average (our mark is 10%), and 3 are too large in size; the changes between them are 71% off (mark 50%), and 24 of 27 go the right way. This missed our marks.", "A search with twice the effort, from another seed, found a lower form, by over 0.02 J/m², in 0 of 40 bare films that keep their phase. The largest gain was 0.00 J/m², or 0% of their mean surface energy.", "The records give the forms so found, but a film with no such start may have missed as much.", "In PBEsol, Quantum ESPRESSO's energies for each area differ from VASP's by 1.1% on average, in 82 of our bare films.", "On average over the 319 of our bare ZrO2 films that had both, one-shot HSE06 differs from self-consistent HSE06 by 0.2% in the energy for each area, +0.05 eV (+0.6%) in the ionisation energy and +0.12 eV (+2.4%) in the gap."], "thickness_at_the_crystal's_density_nm": 2.09, "r²SCAN+rVV10_phase": "Of the 70 bonds that its middle has as cut, it has broken 0, and it has made 0 new. As vectors they lie 0.10 Å from the crystal's. The coordination there is 6.6. So it keeps its phase.", "energies": {"about": "The film's energy over that of its crystal, for the area of its two faces, so it's their mean.", "surface_energy_J_per_m2": {"r²SCAN+rVV10": 1.833, "r²SCAN": 1.584, "PBEsol": 1.551, "LDA": 1.846, "one-shot HSE06": 1.479, "HSE06": 1.479, "spread_as_percent_of_the_main_value": 20}, "the_compound's_usual_phase": "monoclinic (P2₁/c)", "the_film's_energy_over_that_phase's_crystal_meV_per_cation": {"r²SCAN+rVV10": 383.9, "r²SCAN": 331.7, "PBEsol": 324.9, "LDA": 386.7, "one-shot HSE06": 309.9, "HSE06": 309.9}}, "r²SCAN+rVV10_stress": {"about": "The film's stress beyond its crystal's, as the mean of its two faces. It's positive where a face would shrink, and x is along the cell's first axis.", "surface_stress_N_per_m": {"xx": 2.86, "yy": 4.55, "xy": 5.23}}, "levels_eV": {"the_top's_vacuum_over_the_bottom's": {"r²SCAN+rVV10": 0.0, "r²SCAN": 0.0, "PBEsol": 0.0, "LDA": 0.0, "HSE06": 0.0}, "about_the_edges": "Against the vacuum beside each face. The film's own edges are its last filled and first empty levels, wherever in the film they lie. The crystal's edges are those of the bulk, placed by the mean potential at the middle layers' cations, so they leave out surface states and confinement.", "the_film's_own_edges": {"r²SCAN+rVV10": {"top": {"ionisation_energy": 7.32, "electron_affinity": 3.37}, "bottom": {"ionisation_energy": 7.32, "electron_affinity": 3.37}, "gap": 3.95}, "one-shot HSE06": {"top": {"ionisation_energy": 8.08, "electron_affinity": 2.93}, "bottom": {"ionisation_energy": 8.08, "electron_affinity": 2.93}, "gap": 5.15}, "HSE06": {"top": {"ionisation_energy": 8.03, "electron_affinity": 3.0}, "bottom": {"ionisation_energy": 8.03, "electron_affinity": 3.0}, "gap": 5.03}}, "the_crystal's_edges": {"r²SCAN+rVV10": {"top": {"ionisation_energy": 7.6, "electron_affinity": 3.46}, "bottom": {"ionisation_energy": 7.6, "electron_affinity": 3.46}, "gap": 4.14}, "one-shot HSE06": {"top": {"ionisation_energy": 8.33, "electron_affinity": 3.02}, "bottom": {"ionisation_energy": 8.33, "electron_affinity": 3.02}, "gap": 5.31}, "HSE06": {"top": {"ionisation_energy": 8.32, "electron_affinity": 3.09}, "bottom": {"ionisation_energy": 8.32, "electron_affinity": 3.09}, "gap": 5.22}}}, "r²SCAN+rVV10_structure": {"about": "Coordinations are Hoppe's effective ones, with their weighted bond lengths. An anion's charge is Bader's, with its hydrogens'. A face's anions are those down to 1.2 Å under its outer layer of cations.", "space_group_within_0.05_A": "P-1", "its_cut_leaves_two_like_faces": true, "the_crystal": {"coordination": 6.7, "bond_A": 2.143, "bader_charge_e": 2.67, "anions": ["4 O on 3 cations at 2.10 Å, -1.31 e", "4 O on 4 cations at 2.21 Å, -1.36 e"]}, "layers_of_cations_from_the_top": {"coordination": [4.9, 6.3, 6.6, 6.6, 6.6, 6.6, 6.3, 4.9], "bond_A": [2.068, 2.131, 2.139, 2.141, 2.141, 2.139, 2.131, 2.068], "bader_charge_e": [2.6, 2.67, 2.67, 2.67, 2.67, 2.67, 2.67, 2.6]}, "spacings_between_them_A": [2.657, 2.648, 2.638, 2.635, 2.638, 2.648, 2.657], "their_changes_from_the_crystal's_percent": [1.7, 1.4, 1.0, 0.9, 1.0, 1.4, 1.7], "each_face's_anions_and_any_foreign_ones_inside": {"top": ["2 O on 2 cations at 2.04 Å, -1.28 e", "1 O on 3 cations at 2.07 Å, -1.29 e", "1 O on 4 cations at 2.26 Å, -1.38 e"], "bottom": ["2 O on 2 cations at 2.04 Å, -1.28 e", "1 O on 3 cations at 2.07 Å, -1.29 e", "1 O on 4 cations at 2.26 Å, -1.38 e"]}, "cell_A": [[5.13, 0.0, 0.0], [0.0, 5.234, 0.0], [0.0, 0.0, 34.6]], "fractional_positions": {"O": "0.2266 0.7127 0.7973; 0.7725 0.2009 0.7878; 0.7098 0.7067 0.7491; 0.3095 0.2541 0.7379; 0.2432 0.7675 0.7225; 0.8537 0.3202 0.7082; 0.7683 0.8178 0.6738; 0.3950 0.2537 0.6580; 0.3093 0.7415 0.6478; 0.9385 0.1792 0.6305; 0.8457 0.6775 0.5983; 0.4793 0.2455 0.5805; 0.3887 0.7579 0.5722; 0.0239 0.3260 0.5536; 0.9269 0.8263 0.5226; 0.5633 0.2563 0.5039; 0.4714 0.7432 0.4961; 0.1078 0.1733 0.4774; 0.0108 0.6735 0.4464; 0.6459 0.2416 0.4278; 0.5554 0.7540 0.4195; 0.1888 0.3219 0.4017; 0.0961 0.8202 0.3695; 0.7253 0.2579 0.3522; 0.6395 0.7458 0.3420; 0.2663 0.1817 0.3262; 0.1809 0.6794 0.2918; 0.7914 0.2322 0.2775; 0.7252 0.7456 0.2621; 0.3249 0.2931 0.2509; 0.2622 0.7989 0.2122; 0.8081 0.2871 0.2027", "Zr": "0.4666 0.9565 0.7710; 0.0016 0.4686 0.7643; 0.5299 0.5444 0.6961; 0.0868 0.0455 0.6857; 0.6100 0.9565 0.6201; 0.1734 0.4584 0.6086; 0.6928 0.5433 0.5439; 0.2577 0.0430 0.5322; 0.7771 0.9565 0.4678; 0.3419 0.4563 0.4561; 0.8611 0.5411 0.3914; 0.4245 0.0429 0.3799; 0.9478 0.9540 0.3143; 0.5046 0.4551 0.3039; 0.0330 0.5312 0.2357; 0.5681 0.0433 0.2290"}}, "run_times": ["a crystal's r²SCAN+rVV10 relaxation in VASP, with steps from PET-MAD (12 atoms): 274 s on 16 vCPUs (AMD EPYC).", "a search of the faces with the learned potential PET-MAD, 2 runs (48 atoms): 141 to 267 s each on 16 vCPUs (AMD EPYC).", "a film's r²SCAN+rVV10 relaxation in VASP, with steps from PET-MAD (48 atoms): 1,218 s on 16 vCPUs (AMD EPYC).", "relaxations with the learned potential PET-MAD (48 atoms): 28 s on 8 vCPUs (AMD EPYC).", "a film's single points in VASP, in r²SCAN+rVV10, r²SCAN, PBEsol and the LDA, with Bader's charges by critic2 (48 atoms): 1,173 s on 16 vCPUs (AMD EPYC).", "a film's one-shot HSE06 single point in VASP, after one in r²SCAN+rVV10 (48 atoms): 734 s on 16 vCPUs (AMD EPYC).", "a film's HSE06 single point in VASP, after one in r²SCAN+rVV10 (48 atoms): 6,276 s on 32 vCPUs (AMD EPYC).", "a crystal's single points in VASP, in r²SCAN+rVV10, r²SCAN, PBEsol and the LDA, with Bader's charges by critic2 (12 atoms): 157 s on 8 vCPUs (Intel Xeon).", "a crystal's one-shot HSE06 single point in VASP, after one in r²SCAN+rVV10, 2 runs (12 atoms): 108 to 197 s each on 8 vCPUs (AMD EPYC, Intel Xeon).", "a crystal's HSE06 single point in VASP, after one in r²SCAN+rVV10 (12 atoms): 645 s on 16 vCPUs (Intel Xeon).", "a crystal's single points in VASP, in r²SCAN+rVV10, r²SCAN, PBEsol and the LDA, with Bader's charges by critic2 (12 atoms): 179 s on 16 vCPUs (AMD EPYC).", "a crystal's HSE06 single point in VASP, after one in r²SCAN+rVV10 (12 atoms): 1,148 s on 32 vCPUs (AMD EPYC)."]}